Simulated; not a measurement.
{"formula": "Sc2PtAg", "space_group": "P4/mmm", "property": "orbital make-up of the electronic states", "method": {"name": "r²SCAN, with Löwdin's projections of the states", "program": "our DFT code", "known_error": "In our tests on 61 crystals, our DFT code and VASP agreed within 0.05 eV on a centre and 1 point on a share nine times in ten, but another choice of orbitals often changes a share by 10 to 60% of itself, and typically moves a centre by 0.1 eV, or by 0.3 for an early metal's d and 0.7 for a metal's p."}, "notes": ["Our DFT code projects the states on free atoms' orbitals, made orthogonal by Löwdin's method, and our own script averages over energy, so counts and shares are approximate.", "A shell's centre is the mean energy of the middle 80% of its filled states, over all its element's atoms, and its marks are the means around their 10% and 90% points. Its count includes its share of the bonds, so a formally empty shell has one too.", "Energies are from the Fermi level, and states are counted down to −12 eV, or −17 for Sc 3d. A shell may have gaps between its marks, so its centre is a mean and needn't be a level. Weight in a distant band can pull a mark far out, and the centre too.", "Densities of states are of both spins, and are converged to about 5%, except beside narrow peaks and in dips. Those at the Fermi level are averaged over about 0.1 eV, so beside a steep edge they take in its tail.", "The rest of the states lies in shells that aren't named, such as most elements' outer s, or in no orbital, as between the atoms. Most metals' empty p shells aren't projected on, so their neighbours' counts and shares take in part of that weight.", "The d shell of Sc is wide enough to take in part of the neighbours' states, so its weight in the filled states and at the Fermi level can be too high.", "These states are calculated without spin–orbit coupling, which would split Pt 5d."], "caution": "The crystal's structure or ground state is in some doubt; see the notes after the results.", "structure": {"cell": {"a": 4.708, "c": 3.356}, "sites": [["Sc", "2e", 0, 0.5, 0.5], ["Pt", "1a", 0, 0, 0], ["Ag", "1c", 0.5, 0.5, 0]], "relaxed_in": "r²SCAN", "starting_structure": "a calculated one from the Alexandria database"}, "values": {"filled_shells": {"Sc 3d": {"electrons_per_atom": 1.8, "centre_eV": -2.36, "lower_mark_eV": -5.4, "upper_mark_eV": -0.3}, "Pt 5d": {"electrons_per_atom": 9.0, "centre_eV": -3.64, "lower_mark_eV": -4.7, "upper_mark_eV": -2.5}, "Ag 4d": {"electrons_per_atom": 9.7, "centre_eV": -5.62, "lower_mark_eV": -6.0, "upper_mark_eV": -4.6}}, "states_at_the_fermi_level_per_eV_per_atom": 0.65, "mean_states_per_eV_per_atom_in_ranges_from_the_fermi_level": {"−1.5 to 0 eV": 0.5, "−0.3 to 0 eV": 0.64, "0 to 0.3 eV": 0.7, "0 to 1.5 eV": 1.09}, "shares_at_the_fermi_level_percent": {"Sc 3d": 58, "Pt 5d": 8, "Ag 4d": 3, "the rest": 31}, "states_at_the_fermi_level_per_eV_per_atom_of_its_element": {"Sc 3d": 0.75, "Pt 5d": 0.21, "Ag 4d": 0.084}}, "ground_state": {"method": "r²SCAN", "program": "our DFT code", "energy_above_hull_meV_per_atom": 37, "magnetic_order": "none"}, "notes_on_the_results": {"notes": ["Within 1.5 eV of the Fermi level the density of states, per eV and atom and averaged over about 0.1 eV, is highest (1.81) at +1.35 eV. Within 1.5 eV of the Fermi level it is lowest (0.23) at −1.45 eV.", "The remaining notes are on the crystal's structure and ground state.", "Another structure of this formula, one from the Materials Project in space group Fm-3m, lies 21 meV per atom below the crystal."]}, "run_times": {"this_property": ["Our DFT code, r²SCAN single point with density of states (4 atoms, 704 k-points, 3,920-point k-mesh for the density of states): 50 s on 4 vCPUs (Intel Xeon)."]}}